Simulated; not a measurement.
{"formula": "GaSnMoO6", "space_group": "P4_2nm", "property": "lattice thermal conductivity", "of": {"temperature_K": 300}, "method": {"name": "the phonons' Boltzmann equation with three-phonon, four-phonon and isotope scattering but none by spins, and wave-like tunnelling between branches, on forces from r²SCAN+U", "program": "The DFT code, phono3py 4.13 and FourPhonon 1.3, with our own scripts for the force constants", "known_error": "In our test of r²SCAN near 300 K on 44 crystals that are bonded in three dimensions, it lay typically 13% above single crystals' measured values and 50% above polycrystals', and one in ten was off by a factor of 2. None of those was a metal or a magnet, or held hydrogen."}, "notes": ["The conductivity is a mean over directions, for the perfect lattice as it is at 0 K, whether or not that survives to this temperature.", "The force constants were fitted to the forces in 78 randomly displaced supercells, with Born charges found by perturbation theory with PBEsol+U, on the crystal as relaxed in that, with a U of 4.38 eV on Mo.", "The forces are those of the antiferromagnetic state that was calculated, at 0 K. Heat that the spins carry is left out, and so is their scattering of phonons. That scattering would lower the lattice's part, above all where the spins are disordered. In our test at 300 K, MnF₂, MnO and MnTe, and NiO and Fe₂O₃ with a U, came out at 0.7 to 1.4 times their measured conductivities, but Cr₂O₃ at 3.4 times.", "The strongest bonds set the cubic forces' share, which says little of a loosely held atom.", "The carriers' medians are weighted by the heat that each mode carries, and that of the free path needn't be the product of the other two. These medians follow whichever modes still carry the heat, so more scattering can raise them.", "Branches are counted from the lowest at each wavevector.", "The phonons' mesh has 405 wavevectors, and a listed mode's share of the heat is that of all its equivalent wavevectors together. The modes nearest Γ also stand for the longer waves that the mesh misses, so their shares, and those of the lowest frequencies, depend on the mesh.", "Tunnelling between branches is in the conductivity, and is left out of the shares of the heat and of the medians.", "The crystal is taken as perfectly ordered, and any mixing of its elements on one kind of site, as in a solid solution, would usually lower the conductivity, and greatly if their masses differ widely.", "The heat capacity and the diffusivity too are the vibrations' alone.", "Wavevectors q are in the reciprocal axes of the conventional cell.", "The values leave out spin–orbit coupling.", "The remaining notes are on the crystal's structure and ground state.", "The gap in r²SCAN+U may be too narrow, but a U on Mo or W can also open a gap in a crystal that is really a metal.", "r²SCAN+U can choose the wrong magnetic order, or give one to a crystal that really has none.", "A U can give moments to a compound with one d electron that really has none, as it does the metal SrVO₃, and VO₂, whose ions really pair."], "values": {"conductivity_W_per_m_K": 14, "conductivity_by_axis_W_per_m_K": {"a": 14, "b": 14, "c": 15}, "isotopically_pure_conductivity_W_per_m_K": 15, "conductivity_in_100_nm_grains_W_per_m_K": 8.8, "conductivity_by_axis_within_one_100_nm_grain_W_per_m_K": {"a": 8.6, "b": 8.6, "c": 9.2}, "frequency_below_which_heat_is_carried_in_100_nm_grains_cm-1": {"50%": 114, "90%": 258}, "percent_of_heat_by_the_lowest_three_branches_in_100_nm_grains": 50, "lattice_thermal_diffusivity_mm2_per_s": 5.2, "isochoric_heat_capacity_MJ_per_m3_K": 2.77, "heat_carriers": {"median_free_path_nm": 51, "median_speed_km_per_s": 3.8, "median_lifetime_ps": 10, "percent_of_heat_capacity_that_carries_half_the_heat": 0.96}, "frequency_below_which_heat_is_carried_cm-1": {"50%": 84, "90%": 220}, "percent_of_heat_by_frequency_cm-1": {"0 to 50": 19, "50 to 100": 39, "100 to 150": 19, "150 to 200": 9, "200 to 250": 7, "250 to 300": 3, "over 300": 4}, "percent_of_heat_by_branch": {"1": 28, "2": 17, "3": 20, "4": 5, "5": 4, "6": 1, "7 to 54": 23}, "modes_that_carry_the_most_heat": [{"branch": 3, "at": "q = (1/9, 0, 0)", "equivalent_wavevectors": 4, "frequency_cm-1": 54, "speed_km_per_s": 6.7, "lifetime_ps": 42, "percent_of_heat": 5.3}, {"branch": 3, "at": "q = (1/9, 0, 1/5)", "equivalent_wavevectors": 8, "frequency_cm-1": 81, "speed_km_per_s": 7.4, "lifetime_ps": 20, "percent_of_heat": 5.0}, {"branch": 1, "at": "q = (1/9, 0, 0)", "equivalent_wavevectors": 4, "frequency_cm-1": 34, "speed_km_per_s": 4.1, "lifetime_ps": 87, "percent_of_heat": 4.2}, {"branch": 1, "at": "q = (1/9, 0, 1/5)", "equivalent_wavevectors": 8, "frequency_cm-1": 41, "speed_km_per_s": 3.7, "lifetime_ps": 65, "percent_of_heat": 4.2}, {"branch": 3, "at": "q = (0, 0, 1/5)", "equivalent_wavevectors": 2, "frequency_cm-1": 59, "speed_km_per_s": 8.1, "lifetime_ps": 46, "percent_of_heat": 3.7}, {"branch": 1, "at": "q = (2/9, 1/9, 0)", "equivalent_wavevectors": 8, "frequency_cm-1": 64, "speed_km_per_s": 5.7, "lifetime_ps": 18, "percent_of_heat": 2.1}, {"branch": 1, "at": "q = (1/9, 1/9, 1/5)", "equivalent_wavevectors": 8, "frequency_cm-1": 43, "speed_km_per_s": 3.1, "lifetime_ps": 48, "percent_of_heat": 2.0}, {"branch": 2, "at": "q = (1/9, 0, 1/5)", "equivalent_wavevectors": 8, "frequency_cm-1": 53, "speed_km_per_s": 4.9, "lifetime_ps": 18, "percent_of_heat": 2.0}], "heat_capacity_weighted_anharmonic_linewidth_percent_of_frequency": 1.6, "cubic_forces_at_classical_thermal_displacements_percent_of_harmonic": 13, "four_phonon_percent_of_heat_carrying_phonons_scattering": 4, "tunnelling_percent_of_conductivity": 4}, "structure": {"cell": {"a": 4.612, "c": 9.358}, "sites": [["Ga", "2a", 0, 0, 0], ["Sn", "2a", 0, 0, 0.334], ["Mo", "2a", 0, 0, 0.6672], ["O", "4c", 0.1885, 0.1885, 0.8338], ["O", "4c", 0.1989, 0.1989, 0.5057], ["O", "4c", 0.2032, 0.2032, 0.163]], "relaxed_in": "r²SCAN+U (U = 2.7 eV on Mo)", "starting_structure": "a calculated one from the Alexandria database"}, "ground_state": {"method": "r²SCAN+U", "program": "dft", "energy_above_hull_meV_per_atom": 14, "magnetic_order": "antiferromagnetic"}, "notes_on_the_results": {"notes": ["The conductivity would be 4% higher without four-phonon scattering, and unchanged in the relaxation-time approximation.", "Our own correction for the longest sound waves, which phono3py's mesh samples poorly, gives 14% of the conductivity.", "The grains' walls are taken to scatter every phonon. The conductivity in grains includes 0.56 W/(m K) of tunnelling, which was calculated again with the walls' scattering added to the modes' widths. The values by axis within one grain include tunnelling.", "Tunnelling isn't calculated again for the mean values without four-phonon scattering and with one isotope of each element, but is held at 0.55 W/(m K).", "By the fitted force constants, the lowest optical mode at Γ is 108 cm⁻¹, moving the atoms mostly perpendicular to c, with 58% of its kinetic energy on Sn and 35% on Mo; and the lowest mode of the waves that double the cell, at Z, is 67 cm⁻¹, moving the atoms mostly perpendicular to c, with 38% of its kinetic energy on Sn, 27% on Mo, 18% on Ga and 17% on O. A mode can be low because its atoms are heavy, so these shares needn't show which atom is held most loosely.", "A separate calculation of its harmonic spectrum, by frozen waves, found no imaginary mode at its own wavevectors."]}, "run_times": {"this_property": ["Drawing of randomly displaced supercells: 3 s on 4 vCPUs (AMD EPYC).", "r²SCAN+U single point, 82 runs (spin-polarised): from 13 s (54 atoms, 2×2×2 k-mesh) to 57 s (90 atoms, 2×2×2 k-mesh) on 16 vCPUs, summing to 42 min.", "PBEsol+U single point, 5 runs (18 atoms, spin-polarised): from 14 s (32 k-points, light settings) to 40 s (192 k-points) on 4 vCPUs (AMD EPYC), summing to 1.8 min.", "PBEsol+U search for the lowest filling of the orbitals, 2 runs (18 atoms, 16 k-points, spin-polarised, light settings): 9 to 60 s each on 4 vCPUs (AMD EPYC).", "PBEsol+U relaxation (18 atoms, 75 k-points, spin-polarised, 5 steps): 16 s on 16 vCPUs (AMD EPYC).", "PBEsol+U single point with band energies, 3 runs (18 atoms, 192 k-points, spin-polarised): from 17 s (bands at 53 k-points) to 26 s (bands at 88 k-points) on 16 vCPUs (AMD EPYC), summing to 63 s.", "PBEsol+U DFPT permittivity and Born charges with their ground state (18 atoms, 64 k-points, further k-points of its own for the field's response, spin-polarised): 38 s on 16 vCPUs (AMD EPYC).", "phono3py and FourPhonon, phonon Boltzmann transport with three-phonon scattering and randomly sampled four-phonon processes, after a fit of force constants to given forces (18 atoms, 405 three-phonon q-points): 3.1 min on 16 vCPUs (AMD EPYC).", "Together these used 13 vCPU-hours."]}}